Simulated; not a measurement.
{"formula": "Ca2CuO3", "space_group": "Immm", "property": "core-level shift in X-ray photoemission", "of": {"line": "Ca 2p", "reference": "calcium, in space group 225"}, "method": {"name": "r²SCAN without spin–orbit coupling, with a core electron taken out of one atom in a supercell of 72 atoms, and the valence electrons relaxed (ΔSCF). Our own script subtracts the reference crystal's result", "program": "VASP 6.6.1, with our DFT code and pydefect 0.10.1 for a charged supercell's images", "known_error": "Our only tests on magnets were ten lines of Fe, Co, Ni, NiO, Co₃Sn₂S₂, CuBi₂O₄ and VN (to which r²SCAN gives moments), of which divalent Cu's lay 1.5 eV below the measured one, and the others from 0.7 below to 0.4 above, while in ionic oxides without moments most lines were about 1 eV too high."}, "notes": ["The hole leaves the supercell charged. The screening part includes a correction of +0.37 eV for its periodic images, with the electrons' permittivity of 4.0 to 9.3 that our DFT code gives in PBEsol+U.", "Counted from the valence band's top, as the known error's measurements of such crystals are too, a shift tells as much of that top as of the atom's charge. Counted from the Fermi level, as most spectra are, the line would lie higher by up to that top's real distance from the conduction band. The top is r²SCAN's, whose error differs between kinds of state, so a small shift between two crystals with unlike tops may be the functional's.", "A positive shift is a higher binding energy than the reference's. The initial-state part is from the level's depth in the ground state, and the screening part is positive where the hole is screened less well than in the reference. Satellites, vibrations and surfaces are left out.", "The level's depth is from the crystal's own cell, and the screening part from two runs of the supercell with the same settings, with the hole and without. There the hole's atom is a species of its own, and the others may have softer PAW files.", "The reference was calculated at its measured structure.", "The remaining notes are on the crystal's structure and ground state.", "r²SCAN can choose the wrong magnetic order, or give one to a crystal that really has none."], "caution": "The crystal's structure or ground state is in some doubt; see the notes after the results.", "structure": {"cell": {"a": 3.248, "b": 3.774, "c": 12.142}, "sites": [["Ca", "4i", 0, 0, 0.3504], ["Cu", "2a", 0, 0, 0], ["O", "2d", 0.5, 0, 0.5], ["O", "4i", 0, 0, 0.1604]], "relaxed_in": "r²SCAN", "starting_structure": "a measured one from the Crystallography Open Database"}, "values": {"binding_energy_from_the_valence_band_top_eV": 344.92, "binding_energy_shift_eV": -1.28, "initial_state_part_eV": -3.44, "screening_part_eV": 2.15, "counted_from": "the valence band's top", "reference_counted_from": "the Fermi level"}, "ground_state": {"method": "r²SCAN", "program": "our DFT code", "energy_above_hull_meV_per_atom": 0, "magnetic_order": "antiferromagnetic"}, "notes_on_the_results": {"notes": ["The spins were started in the crystal's antiferromagnetic order. The reference, calcium, is calculated with no moments allowed, so any shift includes what the moments themselves do.", "The remaining notes are on the crystal's structure and ground state.", "Without a U, the gap in r²SCAN of a compound with moments on an open d shell can be several times too narrow."]}, "run_times": {"this_property": ["Our DFT code, PBEsol+U DFPT permittivity and Born charges with their ground state (12 atoms, 240 k-points, 288-point k-mesh for the field's response in a reduced basis, spin-polarised): 3.4 min on 16 vCPUs (AMD EPYC).", "pydefect, image-charge correction: 2 s on 4 vCPUs (AMD EPYC).", "Its runs, timed or not, include those on its reference."]}}